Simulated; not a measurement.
{"series": "Ions by the loss of Br from SnH₄₋ₙBrₙ, in the gas", "what_changes": "the number of H ligands that Br replaces, n", "about": "These values are gathered from the members' own records, and the series may have further members that aren't given here. A pair of members is compared in the methods that have both. The methods disagree on it if two put it in opposite orders, each by more than any stated margin, and it's otherwise too close to tell if one is within that margin. Signs are counted likewise. A percentage is null where the mean size is within the margin. Agreement between methods doesn't show that they're right.", "quantities": [{"quantity": "the threshold at 0 K of dissociative attachment, with the electron on what is lost, in eV", "methods_and_checks": ["A threshold is the least energy that an electron has to bring for the parts at rest, with no barrier or resonance calculated, and a negative one means that the step gives out energy. Single points in PySCF, in a triple-zeta basis with diffuse functions (quadruple zeta for CCSD(T)), on ωB97X-D3(BJ) structures, with a shared spin–orbit shift and, unless the value is vertical, zero-point energy. A member may never have been made. Each ion has the lowest form that any start reached. Other isomers weren't searched for, and may lie lower. Thresholds of attachment aren't checked against measurements."], "members": [{"member": "e⁻ + SnH3Br → SnH3 + Br⁻", "ωB97M-V": 0.1, "PBE0-D3(BJ)": 0.13, "r²SCAN-D4": 0.06, "B2GP-PLYP-D3(BJ)": 0.17, "CCSD(T)": 0.12}, {"member": "e⁻ + SnH2Br2 → SnH2Br + Br⁻", "ωB97M-V": 0.01, "PBE0-D3(BJ)": 0.04, "r²SCAN-D4": -0.04, "B2GP-PLYP-D3(BJ)": 0.08, "CCSD(T)": 0.05}, {"member": "e⁻ + SnHBr3 → SnHBr2 + Br⁻", "ωB97M-V": -0.15, "PBE0-D3(BJ)": -0.14, "r²SCAN-D4": -0.22, "B2GP-PLYP-D3(BJ)": -0.09, "CCSD(T)": -0.1}, {"member": "e⁻ + SnBr4 → SnBr3 + Br⁻", "ωB97M-V": -0.35, "PBE0-D3(BJ)": -0.36, "r²SCAN-D4": -0.44, "B2GP-PLYP-D3(BJ)": -0.31, "CCSD(T)": -0.29}], "agreement": {"margin": 0.05, "all methods": {"on_each_member's_sign": {"agree": 3, "disagree": 0, "too_close_to_tell": 1}, "on_each_pair's_order": {"agree": 6, "disagree": 0}}, "PBE0-D3(BJ) against ωB97M-V": {"on_each_member's_sign": {"agree": 3, "disagree": 0, "too_close_to_tell": 1}, "on_each_pair's_order": {"agree": 6, "disagree": 0}, "mean_difference": 0.015, "mean_absolute_difference_as_percent_of_the_mean_size": 13.1, "mean_absolute_difference_in_changes_between_members_as_percent_of_their_mean_size": 9.3}, "r²SCAN-D4 against ωB97M-V": {"on_each_member's_sign": {"agree": 3, "disagree": 0, "too_close_to_tell": 1}, "on_each_pair's_order": {"agree": 6, "disagree": 0}, "mean_difference": -0.0625, "mean_absolute_difference_as_percent_of_the_mean_size": 41.0, "mean_absolute_difference_in_changes_between_members_as_percent_of_their_mean_size": 11.3}, "B2GP-PLYP-D3(BJ) against ωB97M-V": {"on_each_member's_sign": {"agree": 3, "disagree": 0, "too_close_to_tell": 1}, "on_each_pair's_order": {"agree": 6, "disagree": 0}, "mean_difference": 0.06, "mean_absolute_difference_as_percent_of_the_mean_size": 39.3, "mean_absolute_difference_in_changes_between_members_as_percent_of_their_mean_size": 6.6}, "CCSD(T) against ωB97M-V": {"on_each_member's_sign": {"agree": 3, "disagree": 0, "too_close_to_tell": 1}, "on_each_pair's_order": {"agree": 6, "disagree": 0}, "mean_difference": 0.0425, "mean_absolute_difference_as_percent_of_the_mean_size": 27.9, "mean_absolute_difference_in_changes_between_members_as_percent_of_their_mean_size": 8.6}}}, {"quantity": "the threshold at 0 K of dissociative ionisation, in eV", "methods_and_checks": ["A threshold is the least energy that an electron has to bring for the parts at rest, with no barrier or resonance calculated, and a negative one means that the step gives out energy. Single points in PySCF, in a triple-zeta basis with diffuse functions (quadruple zeta for CCSD(T)), on ωB97X-D3(BJ) structures, with a shared spin–orbit shift and, unless the value is vertical, zero-point energy. A member may never have been made. Each ion has the lowest form that any start reached. Other isomers weren't searched for, and may lie lower. The check that follows covers only the members that are marked as within it. On 16 measured thresholds of dissociative ionisation (of halomethanes, three hydrides and three carbonyls), ωB97M-V is off by a mean of 0.25 eV (2.1%), which passes the limit of 3% that was set beforehand, as do its trends."], "members": [{"member": "e⁻ + SnH3Br → SnH3⁺ + Br + 2 e⁻", "ωB97M-V": 10.89, "PBE0-D3(BJ)": 11.02, "r²SCAN-D4": 11.13, "B2GP-PLYP-D3(BJ)": 10.97, "CCSD(T)": 10.99}, {"member": "e⁻ + SnH2Br2 → SnH2Br⁺ + Br + 2 e⁻", "ωB97M-V": 10.95, "PBE0-D3(BJ)": 11.03, "r²SCAN-D4": 11.11, "B2GP-PLYP-D3(BJ)": 11.0, "CCSD(T)": 11.03}, {"member": "e⁻ + SnHBr3 → SnHBr2⁺ + Br + 2 e⁻", "ωB97M-V": 11.04, "PBE0-D3(BJ)": 11.09, "r²SCAN-D4": 11.16, "B2GP-PLYP-D3(BJ)": 11.07, "CCSD(T)": 11.1}, {"member": "e⁻ + SnBr4 → SnBr3⁺ + Br + 2 e⁻", "ωB97M-V": 11.14, "PBE0-D3(BJ)": 11.17, "r²SCAN-D4": 11.22, "B2GP-PLYP-D3(BJ)": 11.15, "CCSD(T)": 11.19}], "agreement": {"margin": 0.05, "all methods": {"on_each_member's_sign": {"agree": 4, "disagree": 0}, "on_each_pair's_order": {"agree": 3, "disagree": 0, "too_close_to_tell": 3}}, "PBE0-D3(BJ) against ωB97M-V": {"on_each_member's_sign": {"agree": 4, "disagree": 0}, "on_each_pair's_order": {"agree": 5, "disagree": 0, "too_close_to_tell": 1}, "mean_difference": 0.0725, "mean_absolute_difference_as_percent_of_the_mean_size": 0.7, "mean_absolute_difference_in_changes_between_members_as_percent_of_their_mean_size": 39.3}, "r²SCAN-D4 against ωB97M-V": {"on_each_member's_sign": {"agree": 4, "disagree": 0}, "on_each_pair's_order": {"agree": 3, "disagree": 0, "too_close_to_tell": 3}, "mean_difference": 0.15, "mean_absolute_difference_as_percent_of_the_mean_size": 1.4, "mean_absolute_difference_in_changes_between_members_as_percent_of_their_mean_size": 61.9}, "B2GP-PLYP-D3(BJ) against ωB97M-V": {"on_each_member's_sign": {"agree": 4, "disagree": 0}, "on_each_pair's_order": {"agree": 5, "disagree": 0, "too_close_to_tell": 1}, "mean_difference": 0.0425, "mean_absolute_difference_as_percent_of_the_mean_size": 0.4, "mean_absolute_difference_in_changes_between_members_as_percent_of_their_mean_size": 27.4}, "CCSD(T) against ωB97M-V": {"on_each_member's_sign": {"agree": 4, "disagree": 0}, "on_each_pair's_order": {"agree": 5, "disagree": 0, "too_close_to_tell": 1}, "mean_difference": 0.0725, "mean_absolute_difference_as_percent_of_the_mean_size": 0.7, "mean_absolute_difference_in_changes_between_members_as_percent_of_their_mean_size": 20.2}}}, {"quantity": "the threshold at 0 K of dissociative attachment, with the electron on what remains, in eV", "methods_and_checks": ["A threshold is the least energy that an electron has to bring for the parts at rest, with no barrier or resonance calculated, and a negative one means that the step gives out energy. Single points in PySCF, in a triple-zeta basis with diffuse functions (quadruple zeta for CCSD(T)), on ωB97X-D3(BJ) structures, with a shared spin–orbit shift and, unless the value is vertical, zero-point energy. A member may never have been made. Each ion has the lowest form that any start reached. Other isomers weren't searched for, and may lie lower. Thresholds of attachment aren't checked against measurements."], "members": [{"member": "e⁻ + SnH3Br → SnH3⁻ + Br", "ωB97M-V": 1.47, "PBE0-D3(BJ)": 1.56, "r²SCAN-D4": 1.54, "B2GP-PLYP-D3(BJ)": 1.58, "CCSD(T)": 1.49}, {"member": "e⁻ + SnH2Br2 → SnH2Br⁻ + Br", "ωB97M-V": 0.64, "PBE0-D3(BJ)": 0.76, "r²SCAN-D4": 0.76, "B2GP-PLYP-D3(BJ)": 0.73, "CCSD(T)": 0.67}, {"member": "e⁻ + SnHBr3 → SnHBr2⁻ + Br", "ωB97M-V": -0.21, "PBE0-D3(BJ)": -0.08, "r²SCAN-D4": -0.08, "B2GP-PLYP-D3(BJ)": -0.16, "CCSD(T)": -0.18}, {"member": "e⁻ + SnBr4 → SnBr3⁻ + Br", "ωB97M-V": -1.13, "PBE0-D3(BJ)": -1.01, "r²SCAN-D4": -1.01, "B2GP-PLYP-D3(BJ)": -1.11, "CCSD(T)": -1.1}], "agreement": {"margin": 0.05, "all methods": {"on_each_member's_sign": {"agree": 4, "disagree": 0}, "on_each_pair's_order": {"agree": 6, "disagree": 0}}, "PBE0-D3(BJ) against ωB97M-V": {"on_each_member's_sign": {"agree": 4, "disagree": 0}, "on_each_pair's_order": {"agree": 6, "disagree": 0}, "mean_difference": 0.115, "mean_absolute_difference_as_percent_of_the_mean_size": 13.3, "mean_absolute_difference_in_changes_between_members_as_percent_of_their_mean_size": 1.4}, "r²SCAN-D4 against ωB97M-V": {"on_each_member's_sign": {"agree": 4, "disagree": 0}, "on_each_pair's_order": {"agree": 6, "disagree": 0}, "mean_difference": 0.11, "mean_absolute_difference_as_percent_of_the_mean_size": 12.8, "mean_absolute_difference_in_changes_between_members_as_percent_of_their_mean_size": 2.1}, "B2GP-PLYP-D3(BJ) against ωB97M-V": {"on_each_member's_sign": {"agree": 4, "disagree": 0}, "on_each_pair's_order": {"agree": 6, "disagree": 0}, "mean_difference": 0.0675, "mean_absolute_difference_as_percent_of_the_mean_size": 7.8, "mean_absolute_difference_in_changes_between_members_as_percent_of_their_mean_size": 3.6}, "CCSD(T) against ωB97M-V": {"on_each_member's_sign": {"agree": 4, "disagree": 0}, "on_each_pair's_order": {"agree": 6, "disagree": 0}, "mean_difference": 0.0275, "mean_absolute_difference_as_percent_of_the_mean_size": 3.2, "mean_absolute_difference_in_changes_between_members_as_percent_of_their_mean_size": 0.3}}}]}